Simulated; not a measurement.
{"material": "amorphous SiO₂/largely crystalline HfO₂ with an oxide layer of 50% Gd and 50% Sm", "family": "dipole layers between amorphous silica and largely crystalline hafnia", "design": {"dopant": "Sm", "codopant": "Gd", "share": 50}, "added_cations_1e14_per_cm2": {"Gd": 3.63, "Sm": 3.63}, "method": "Learned potentials made this structure. NEP89 quenched the two films, and PET-MAD relaxed them, and then, with every mass set to 25 u, melted the middle of the stack at 5000 K, held it at 3200 K for 4.5 ps, cooled it to 1400 K in 9 ps and then to 100 K, and relaxed it. r²SCAN in VASP at 420 eV (PAW, Γ point, dipole correction) then relaxed it for up to 12 steps, towards 0.12 eV/Å. Atoms tagged 0 stayed where the potentials put them, and those tagged 2 moved as one body. A threshold shift is the vacuum step of a blank, which is the same stack with a layer of HfO₂, less this stack's. The learned potential is poor for open 4f shells, so it melted Y in place of Gd, and only the DFT relaxation tells the two apart. There Gd is trivalent, with its 4f electrons held in the core, so their levels are left out of the gap. The learned potential is poor for open 4f shells, so it melted Y in place of Sm, and only the DFT relaxation tells the two apart. There Sm is trivalent, with its 4f electrons held in the core, so their levels are left out of the gap. Our DFT code has no PAW file of Eu, Gd or Yb with 4f in the core, so VASP calculated these cells. The undoped ones are our DFT code's.", "check_against_measurements": "This method missed its check: for six elements, differences between mean shifts were 0.32 V off, where 0.25 was allowed and predicting no change gives 0.44. That supports a large change's direction, and not its size. The other quantities are unchecked. Measured with Gd alone, in other stacks: about −0.35 V from a cap of unknown dose, though +0.11 V without the gate's silicon overlayer (Caraveo-Frescas et al., Applied Physics Letters, 2012). No measured shift was compared for Sm.", "limits": "There is no silicon channel, gate metal or fixed charge, and the layer was put at the interface by hand. The potentials have no explicit long-range electrostatics. PET-MAD's energies favour large dipoles more than r²SCAN's do, so it probably exaggerates differences between layers. The slab's free faces can set its gap. The melt's height is fixed by an assumed volume for each oxide, which the added thickness mostly repeats.", "note": "This is one small glass. Its step scatters from glass to glass by 0.6 to 1.2 V, depending on the layer, so only the mean of many is a prediction. A state's shares are of its weight inside VASP's PAW spheres, and another division would give other shares.", "caution": "Some of these results are doubtful; see the notes after them.", "zero_of_the_shifts": "The blank only adds HfO₂ to HfO₂, which should shift nothing, yet its vacuum step lies 0.26 ± 0.05 V from that of the stack with no layer, for an unknown cause. So the zero of these shifts is unsure by about that much, and those from the blank were mostly more negative than the measured ones.", "threshold_shift_of_all_cells_V": {"mean": -0.564, "standard_error": 0.083, "cells": 127, "mean_from_the_stack_with_no_layer": -0.296}, "r2SCAN": {"vacuum_step_hafnia_less_silica_eV": -0.368, "slab_gap_eV": 4.281, "highest_filled_state_shares": {"O": 0.95, "Si": 0.0, "Hf": 0.05, "Gd": 0.0, "Sm": 0.0}, "lowest_empty_state_shares": {"O": 0.52, "Si": 0.33, "Hf": 0.04, "Gd": 0.1, "Sm": 0.01}, "threshold_shift_V": -1.635, "largest_force_left_eV_per_angstrom": 0.166, "dopants": {"Gd": {"effective_coordination_number": 5.09, "oxygen_bond_angstrom": 2.279, "share_of_its_oxygens_on_Si": 0.44, "share_of_its_oxygens_on_Hf": 0.72}, "Sm": {"effective_coordination_number": 5.54, "oxygen_bond_angstrom": 2.315, "share_of_its_oxygens_on_Si": 0.11, "share_of_its_oxygens_on_Hf": 0.83}}, "Si_O_Si_bridges": 41, "oxygens_on_one_Si": 14, "O_O_bonds": 0}, "structure_from_the_learned_potentials": {"cell_angstrom": [10.5, 10.5, 30.0], "elements": "O O Si O Si Si Si O O O O Si O O O O O O O Si O Si O Si O Si Si O O Si O Si O O O O O Si O O Si O Si Si O O Si O O O O Si Si O O O Si O Si O O O O O O O O Si O Si Si O Hf O O Hf O Hf O O Hf O Hf O O O O O Hf Hf O O Hf O O O O Hf O O Hf O O O O O O O Hf Hf O O O O Hf O Hf O Hf Hf O O Hf Hf Hf O O Hf O O Hf O Hf O O O O Hf O Hf O O O O O O Gd O O Gd Sm O Gd Sm Sm O Sm O O O O Gd O O", "tags": "01110001101101101001010101101101101111000100010111111011000110001001110122111111122221211221121121211211112212212122222112221121222221112211212111111111111111111111", "positions_angstrom": [[1.367, 3.552, 9.17], [1.144, 5.453, 11.106], [7.625, 5.485, 10.561], [1.107, 8.938, 11.893], [2.68, 0.043, 7.374], [1.785, 3.06, 7.673], [7.221, 2.867, 6.058], [8.989, 9.466, 11.14], [6.001, 5.695, 10.695], [1.906, 1.447, 7.606], [7.986, 3.926, 10.932], [2.69, 8.502, 12.12], [5.672, 4.278, 8.762], [0.25, 7.059, 18.756], [6.374, 9.751, 11.785], [3.459, 10.0, 8.72], [0.309, 2.682, 13.237], [0.466, 3.497, 6.748], [2.461, 7.602, 8.7], [1.819, 3.294, 13.21], [6.526, 1.433, 5.657], [1.085, 5.83, 19.485], [8.234, 2.994, 7.41], [7.531, 10.2, 10.694], [9.153, 5.465, 6.68], [5.36, 9.045, 12.901], [5.121, 0.038, 15.598], [6.089, 9.77, 6.891], [7.174, 2.344, 13.116], [7.143, 2.664, 11.534], [8.081, 5.749, 8.999], [0.105, 9.786, 10.894], [2.298, 3.173, 11.662], [5.876, 3.805, 6.271], [1.269, 0.343, 13.822], [2.32, 5.994, 16.367], [3.762, 9.454, 12.88], [2.046, 4.24, 10.473], [10.291, 7.312, 7.994], [7.688, 7.738, 7.469], [4.943, 3.433, 7.582], [8.14, 9.845, 15.425], [8.811, 6.591, 7.801], [9.366, 3.856, 6.528], [3.839, 0.305, 6.227], [3.61, 8.302, 10.805], [5.399, 0.698, 6.623], [3.553, 4.777, 10.191], [10.434, 6.693, 13.304], [5.63, 7.473, 12.764], [2.912, 2.592, 14.136], [1.227, 6.067, 12.633], [6.886, 6.455, 13.109], [5.242, 8.067, 8.681], [8.002, 6.457, 11.822], [1.634, 4.846, 13.655], [3.756, 8.474, 9.252], [8.5, 3.417, 5.139], [6.584, 8.789, 8.058], [5.524, 3.144, 11.25], [2.512, 7.056, 12.787], [1.533, 9.385, 7.078], [3.312, 3.668, 7.371], [7.314, 9.8, 9.107], [5.534, 9.796, 16.972], [0.505, 9.265, 9.471], [5.182, 1.82, 7.814], [0.166, 1.09, 12.936], [5.668, 9.446, 14.453], [5.117, 4.435, 10.273], [1.046, 8.33, 8.257], [0.36, 0.818, 11.312], [8.523, 9.64, 23.327], [5.025, 0.576, 24.854], [1.547, 6.781, 20.77], [1.545, 0.237, 19.38], [1.593, 3.94, 21.213], [3.033, 4.334, 16.989], [10.12, 9.725, 19.307], [8.415, 7.01, 20.201], [10.205, 3.214, 20.789], [10.27, 5.508, 23.045], [1.518, 4.389, 23.331], [3.273, 0.252, 23.042], [3.271, 5.499, 23.036], [3.077, 9.231, 19.174], [10.273, 0.257, 23.034], [6.789, 9.275, 19.262], [1.77, 1.172, 15.614], [6.773, 6.975, 24.427], [1.521, 0.574, 24.855], [5.1, 3.962, 21.12], [3.33, 8.045, 20.755], [1.518, 3.016, 24.805], [4.95, 9.42, 21.193], [10.088, 1.329, 15.717], [5.018, 3.018, 24.809], [8.688, 6.033, 18.316], [3.27, 2.974, 22.849], [8.617, 0.916, 17.905], [8.164, 0.304, 19.686], [8.52, 5.828, 24.861], [7.697, 7.247, 14.296], [4.651, 4.163, 15.809], [4.388, 3.586, 18.43], [8.627, 1.828, 20.889], [10.271, 8.231, 22.848], [6.772, 8.229, 22.844], [6.66, 7.975, 20.749], [10.272, 6.978, 24.433], [5.022, 5.826, 24.85], [7.752, 3.96, 18.899], [10.273, 2.981, 22.847], [0.413, 1.97, 19.384], [3.273, 6.973, 24.424], [3.272, 8.225, 22.84], [10.273, 1.724, 24.429], [6.774, 0.256, 23.037], [6.773, 1.722, 24.432], [3.379, 3.435, 20.235], [8.529, 4.318, 21.324], [8.523, 0.574, 24.855], [1.522, 9.639, 23.326], [3.272, 1.722, 24.433], [10.195, 8.194, 20.62], [6.383, 1.461, 19.72], [8.521, 8.27, 24.8], [6.983, 3.174, 20.644], [5.021, 8.267, 24.798], [8.524, 3.016, 24.803], [5.021, 4.384, 23.33], [6.773, 5.504, 23.039], [8.522, 4.391, 23.332], [3.16, 1.468, 19.825], [7.945, 2.963, 16.027], [8.514, 9.359, 21.253], [1.524, 8.268, 24.799], [5.023, 9.638, 23.326], [4.964, 6.971, 20.4], [8.107, 1.323, 14.896], [1.524, 5.827, 24.856], [6.834, 6.04, 17.374], [6.767, 2.977, 22.852], [8.689, 7.83, 17.348], [2.399, 5.008, 18.966], [9.703, 5.064, 16.864], [6.876, 8.022, 16.285], [7.572, 1.318, 10.717], [1.617, 2.975, 16.606], [9.346, 8.687, 13.748], [9.841, 9.711, 16.984], [1.429, 9.455, 21.151], [5.195, 3.232, 13.971], [6.34, 3.926, 17.214], [0.427, 6.347, 15.616], [0.134, 8.464, 15.367], [9.785, 2.838, 17.344], [1.395, 0.167, 17.38], [6.29, 5.035, 13.497], [3.569, 0.358, 15.634], [9.195, 0.522, 13.28], [4.901, 10.478, 19.085], [10.311, 4.784, 19.465], [5.951, 1.4, 15.25]]}, "structure_after_r2SCAN": {"cell_angstrom": [10.5, 10.5, 30.0], "elements": "O O Si O Si Si Si O O O O Si O O O O O O O Si O Si O Si O Si Si O O Si O Si O O O O O Si O O Si O Si Si O O Si O O O O Si Si O O O Si O Si O O O O O O O O Si O Si Si O Hf O O Hf O Hf O O Hf O Hf O O O O O Hf Hf O O Hf O O O O Hf O O Hf O O O O O O O Hf Hf O O O O Hf O Hf O Hf Hf O O Hf Hf Hf O O Hf O O Hf O Hf O O O O Hf O Hf O O O O O O Gd O O Gd Sm O Gd Sm Sm O Sm O O O O Gd O O", "tags": "01110001101101101001010101101101101111000100010111111011000110001001110122111111122221211221121121211211112212212122222112221121222221112211212111111111111111111111", "positions_angstrom": [[1.367, 3.552, 9.17], [1.193, 5.489, 11.069], [7.651, 5.528, 10.587], [1.165, 9.023, 11.915], [2.68, 0.043, 7.374], [1.785, 3.06, 7.673], [7.221, 2.867, 6.058], [9.036, 9.569, 11.134], [6.024, 5.718, 10.691], [1.906, 1.447, 7.606], [8.049, 3.982, 10.966], [2.752, 8.579, 12.159], [5.672, 4.278, 8.762], [0.653, 7.162, 18.934], [6.407, 9.802, 11.742], [3.459, 10.0, 8.72], [0.413, 2.745, 13.267], [0.466, 3.497, 6.748], [2.461, 7.602, 8.7], [1.916, 3.377, 13.227], [6.526, 1.433, 5.657], [1.52, 5.932, 19.64], [8.234, 2.994, 7.41], [7.567, 10.251, 10.674], [9.153, 5.465, 6.68], [5.474, 9.127, 12.938], [5.441, 0.159, 15.656], [6.089, 9.77, 6.891], [7.319, 2.352, 13.127], [7.226, 2.696, 11.553], [8.081, 5.749, 8.999], [0.157, 9.85, 10.892], [2.339, 3.204, 11.667], [5.876, 3.805, 6.271], [1.568, 0.496, 13.792], [2.668, 6.039, 16.458], [3.862, 9.464, 12.942], [2.075, 4.249, 10.464], [10.291, 7.312, 7.994], [7.688, 7.738, 7.469], [4.943, 3.433, 7.582], [8.409, 9.925, 15.54], [8.811, 6.591, 7.801], [9.366, 3.856, 6.528], [3.839, 0.305, 6.227], [3.623, 8.385, 10.811], [5.399, 0.698, 6.623], [3.587, 4.768, 10.184], [10.468, 6.738, 13.241], [5.747, 7.553, 12.845], [3.041, 2.756, 14.168], [1.265, 6.127, 12.584], [6.994, 6.525, 13.178], [5.242, 8.067, 8.681], [8.033, 6.527, 11.826], [1.701, 4.933, 13.632], [3.756, 8.474, 9.252], [8.5, 3.417, 5.139], [6.584, 8.789, 8.058], [5.603, 3.169, 11.266], [2.553, 7.11, 12.775], [1.533, 9.385, 7.078], [3.312, 3.668, 7.371], [7.314, 9.8, 9.107], [5.768, 9.847, 17.016], [0.505, 9.265, 9.471], [5.182, 1.82, 7.814], [0.378, 1.145, 12.945], [5.908, 9.663, 14.409], [5.155, 4.44, 10.287], [1.046, 8.33, 8.257], [0.473, 0.879, 11.3], [8.977, 9.721, 23.448], [5.479, 0.656, 24.976], [2.002, 6.884, 20.915], [1.977, 0.311, 19.493], [2.038, 4.038, 21.346], [3.367, 4.4, 17.149], [10.557, 9.819, 19.453], [8.833, 7.121, 20.334], [10.655, 3.304, 20.932], [10.724, 5.589, 23.167], [1.972, 4.47, 23.452], [3.727, 0.333, 23.164], [3.725, 5.58, 23.158], [3.496, 9.305, 19.298], [10.727, 0.338, 23.156], [7.235, 9.361, 19.345], [2.069, 1.285, 15.641], [7.226, 7.056, 24.549], [1.974, 0.655, 24.977], [5.54, 4.018, 21.235], [3.78, 8.148, 20.89], [1.972, 3.097, 24.927], [5.404, 9.511, 21.31], [10.442, 1.345, 15.766], [5.471, 3.098, 24.93], [9.075, 6.091, 18.491], [3.724, 3.054, 22.97], [8.981, 0.982, 18.032], [8.602, 0.392, 19.83], [8.974, 5.909, 24.983], [7.816, 7.289, 14.378], [4.928, 4.202, 15.939], [4.712, 3.555, 18.556], [9.08, 1.925, 21.003], [10.725, 8.312, 22.97], [7.225, 8.31, 22.966], [7.096, 8.091, 20.875], [10.726, 7.059, 24.555], [5.476, 5.907, 24.972], [8.203, 4.04, 19.049], [10.727, 3.062, 22.969], [0.872, 2.038, 19.561], [3.726, 7.054, 24.545], [3.726, 8.306, 22.962], [10.727, 1.805, 24.55], [7.227, 0.337, 23.159], [7.227, 1.803, 24.554], [3.807, 3.483, 20.394], [8.983, 4.396, 21.456], [8.977, 0.655, 24.976], [1.976, 9.72, 23.448], [3.726, 1.803, 24.555], [10.639, 8.296, 20.764], [6.841, 1.568, 19.856], [8.975, 8.35, 24.922], [7.437, 3.252, 20.8], [5.475, 8.348, 24.92], [8.978, 3.097, 24.924], [5.475, 4.466, 23.452], [7.227, 5.585, 23.16], [8.976, 4.472, 23.454], [3.568, 1.524, 20.005], [8.384, 3.046, 16.042], [8.944, 9.454, 21.376], [1.978, 8.349, 24.921], [5.477, 9.72, 23.448], [5.413, 7.079, 20.543], [8.428, 1.388, 14.982], [1.978, 5.908, 24.978], [7.198, 6.099, 17.6], [7.221, 3.058, 22.973], [9.093, 7.809, 17.394], [2.83, 5.113, 19.102], [10.049, 5.145, 17.029], [7.178, 8.062, 16.477], [7.615, 1.37, 10.681], [1.983, 3.052, 16.681], [9.49, 8.734, 13.783], [10.242, 9.75, 17.073], [1.873, 9.545, 21.276], [5.361, 3.262, 14.069], [6.724, 3.918, 17.326], [0.732, 6.37, 15.626], [0.446, 8.544, 15.294], [10.209, 2.904, 17.505], [1.825, 0.316, 17.473], [6.407, 5.09, 13.527], [3.914, 0.594, 15.596], [9.427, 0.556, 13.345], [5.324, 10.599, 19.187], [10.756, 4.87, 19.607], [6.328, 1.522, 15.455]]}, "notes_on_the_results": {"known_limit": "Where our DFT code holds a lanthanide's 4f shell in the core, it uses pslibrary's PAW files with an added f projector. That projector was set by agreement with VASP, so a repeat in VASP isn't wholly independent. "}, "run_times": ["melt and quench of 2 cells with the learned potential PET-MAD, 64 runs (164 atoms): 3,923 to 6,856 s each on 4 vCPUs (AMD EPYC).", "r²SCAN relaxation in VASP, 127 runs (164 atoms): 1,276 to 7,498 s each on 16 vCPUs (AMD EPYC, Intel Xeon).", "HSE06 single point in VASP, 4 runs (164 atoms): 1,474 to 2,266 s each on 16 vCPUs (AMD EPYC)."]}